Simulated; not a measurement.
{"formula": "Y2TiNbGe2", "space_group": "P-4m2", "property": "plasma frequency and Fermi velocity", "method": {"name": "r²SCAN", "program": "The DFT code and BoltzTraP2 26.3.1", "known_error": "In our tests on 28 metals, its plasma frequencies missed the measured ones by 13% in the median and were mostly too high, most of all in the magnets Fe and FeSn, at 1.7 and 2.6 times the measured."}, "notes": ["BoltzTraP2 interpolated the bands from 225 irreducible k-points. The sums over the Fermi surface are at 300 K, without spin–orbit coupling. The plasma frequency is Drude's, unscreened. All electrons are taken to have one mean free path λ, which isn't calculated. Correlations that make electrons heavier are left out.", "These are the figures of the magnetic order that is given, and can change much with that order.", "The remaining notes are on the crystal's structure and ground state.", "r²SCAN can give a metal moments that are too large, or that the real one lacks, and can choose the wrong order."], "values": {"plasma_frequency_eV": 2.59, "rms_fermi_velocity_1e5_m_per_s": 3.36, "resistivity_times_mean_free_path_1e-16_ohm_m2": 24.9, "lowest_plasma_frequency_eV": 0.34, "highest_plasma_frequency_eV": 3.17, "resistivity_times_mean_free_path_along_best_axis_1e-16_ohm_m2": 16.8, "resistivity_times_mean_free_path_along_worst_axis_1e-16_ohm_m2": null}, "structure": {"cell": {"a": 4.023, "c": 7.807}, "sites": [["Y", "2g", 0, 0.5, 0.3474], ["Ti", "1a", 0, 0, 0], ["Nb", "1b", 0.5, 0.5, 0], ["Ge", "2g", 0, 0.5, 0.7574]], "relaxed_in": "r²SCAN", "starting_structure": "a calculated one from the Open Quantum Materials Database"}, "ground_state": {"method": "r²SCAN", "program": "dft", "energy_above_hull_meV_per_atom": 12, "magnetic_order": "antiferromagnetic"}, "notes_on_the_results": {"notes": ["The plasma frequency is 3.17 eV in the ab plane and 0.34 along c, with a root mean square of 2.59. On their own k-mesh, these sums have 0.48 states per eV and atom at the Fermi level.", "The resistivity times λ is 16.8 × 10⁻¹⁶ Ω m² in the ab plane and 1000 along c, with a harmonic mean of 24.9. A product of over 999 isn't given as a value, since it is only rough, and the k-mesh's noise can make it far too low."]}, "run_times": {"this_property": ["r²SCAN single point with band energies, 5 runs (12 atoms, 392 k-points, spin-polarised): from 39 s (bands at 44 k-points) to 89 s (bands at 320 k-points) on 16 vCPUs (AMD EPYC), summing to 5.5 min.", "BoltzTraP2, band interpolation and Boltzmann transport, 3 runs (12 atoms, 16 bands): from 3 s (44 irreducible k-points) to 4 s (225 irreducible k-points) on 4 vCPUs (Intel Xeon), summing to 11 s.", "Together these used 89 vCPU-minutes."]}}